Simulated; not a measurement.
{"formula": "TlLa2CuSe4", "space_group": "Cmcm", "property": "orbital make-up of the electronic states", "method": {"name": "r²SCAN+rVV10, with Löwdin's projections of the states", "program": "our DFT code", "known_error": "In our tests on 61 crystals, our DFT code and VASP agreed within 0.05 eV on a centre and 1 point on a share nine times in ten, but another choice of orbitals often changes a share by 10 to 60% of itself, and typically moves a centre by 0.1 eV, or by 0.3 for an early metal's d and 0.7 for a metal's p."}, "notes": ["Our DFT code projects the states on free atoms' orbitals, made orthogonal by Löwdin's method, and our own script averages over energy, so counts and shares are approximate.", "A shell's centre is the mean energy of the middle 80% of its filled states, over all its element's atoms, and its marks are the means around their 10% and 90% points. Its count includes its share of the bonds, so a formally empty shell has one too.", "Energies are from the valence-band top, and states are counted down to −12 eV, or −17 for Tl 6s, Tl 6p, La 5d and Se 4p. A shell may have gaps between its marks, so its centre is a mean and needn't be a level. Weight in a distant band can pull a mark far out, and the centre too.", "The shares of the highest filled and the lowest empty state are means over any states that are degenerate with them. Those within 0.3 eV can differ, since a flatter band nearby can outweigh that state.", "The rest of the states lies in shells that aren't named, such as most elements' outer s, or in no orbital, as between the atoms. Most metals' empty p shells aren't projected on, so their neighbours' counts and shares take in part of that weight.", "The d shell of La is wide enough to take in part of the neighbours' states, so its weight in the filled states can be too high.", "The f shell of La is empty in the free atom, so its count is mixed in from other states, and its weight in the filled states depends much on the projection.", "r²SCAN puts the empty f levels of La too low, so their share of the lowest empty states can be too high.", "These states are calculated without spin–orbit coupling, which would split Se 4p and Tl 6p.", "The remaining notes are on the crystal's structure and ground state.", "r²SCAN+rVV10 puts Cu's and Ag's filled d levels too high, so such a compound's gap is typically 0.6 to 1.1 eV too narrow, and can close."], "structure": {"cell": {"a": 4.259, "b": 14.547, "c": 14.625}, "sites": [["Tl", "4c", 0, 0.1078, 0.25], ["La", "8f", 0, 0.365, 0.0626], ["Cu", "4c", 0, 0.8396, 0.25], ["Se", "4a", 0, 0, 0], ["Se", "4c", 0, 0.4333, 0.25], ["Se", "8f", 0, 0.2657, 0.6187]], "relaxed_in": "r²SCAN+rVV10", "starting_structure": "a calculated one from the Open Quantum Materials Database"}, "values": {"filled_shells": {"Tl 6s": {"electrons_per_atom": 1.9, "centre_eV": -4.6, "lower_mark_eV": -5.7, "upper_mark_eV": -1.6}, "Tl 6p": {"electrons_per_atom": 0.9, "centre_eV": null, "lower_mark_eV": null, "upper_mark_eV": -1.4}, "La 5d": {"electrons_per_atom": 1.8, "centre_eV": null, "lower_mark_eV": null, "upper_mark_eV": -1.2}, "La 4f": {"electrons_per_atom": 0.2, "centre_eV": -1.56, "lower_mark_eV": -3.2, "upper_mark_eV": -0.4}, "Cu 3d": {"electrons_per_atom": 9.7, "centre_eV": -1.7, "lower_mark_eV": -3.1, "upper_mark_eV": -0.6}, "Se 4p": {"electrons_per_atom": 4.7, "centre_eV": -2.43, "lower_mark_eV": -4.1, "upper_mark_eV": -0.9}}, "shares_within_0.3_eV_of_the_valence_band_top_percent": {"Se 4p": 48, "Cu 3d": 38, "Tl 6s": 4, "La 4f": 3, "La 5d": 3, "Tl 6p": 1, "the rest": 3}, "shares_within_0.3_eV_of_the_conduction_band_bottom_percent": {"La 5d": 76, "Se 4p": 8, "La 4f": 8, "Tl 6p": 2, "Cu 3d": 1, "the rest": 5}, "shares_of_the_highest_filled_state_percent": {"Se 4p": 52, "Cu 3d": 35, "Tl 6s": 5, "La 4f": 2, "La 5d": 1, "the rest": 4}, "shares_of_the_lowest_empty_state_percent": {"La 5d": 78, "Se 4p": 8, "La 4f": 5, "Tl 6p": 2, "Cu 3d": 1, "the rest": 5}}, "ground_state": {"method": "r²SCAN+rVV10", "program": "our DFT code", "energy_above_hull_meV_per_atom": 20, "magnetic_order": "none"}, "notes_on_the_results": {"notes": ["Part of Tl 6p lies far down, among the s bands, which pull its lower mark down to −12.5 eV, and can pull its centre too, which comes out at −4.21 eV, so neither is given as a value.", "Part of La 5d lies far down, among the s bands, which pull its lower mark down to −11.3 eV, and can pull its centre too, which comes out at −3.36 eV, so neither is given as a value."]}, "run_times": {"this_property": ["Our DFT code, r²SCAN+rVV10 single point with density of states (16 atoms, 108 k-points, 784-point k-mesh for the density of states): 52 s on 16 vCPUs (AMD EPYC)."]}}